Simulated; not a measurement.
{"formula": "Sr3EuRhO6", "space_group": "R-3c", "property": "effective masses", "method": {"name": "r²SCAN without spin–orbit coupling or phonons, as the bare bands' conductivity masses, averaged over each edge's carriers at 300 K", "program": "The DFT code and BoltzTraP2 26.3.1", "known_error": "We have no test on magnets or on bands as narrow as its electrons' and holes', whose masses depend strongly on the functional, and whose real carriers often hop as small polarons."}, "notes": ["A carrier's mass is the harmonic mean over directions.", "The distance to the next band is the least at one k-point, among the states within 0.1 eV of the edge.", "Spin–orbit coupling on its heavy atoms can change the masses markedly.", "The moments are held in their order, which a real crystal may have lost at 300 K. Another order, even of nearly the same energy, can halve or double a heavy mass.", "Values are capped at 50 mₑ. A heavier mass is only rough, and the interpolation's noise can make it far too light.", "Coordinates of k are in the reciprocal axes of the conventional cell.", "The remaining notes are on the crystal's structure and ground state.", "r²SCAN puts Eu's filled 4f levels too high, which narrows the gap of a compound of divalent Eu or closes it, and its volume can be 5% too small. It also binds trivalent Eu too weakly, by about 0.6 eV for each Eu atom beyond its usual error, in our test against measurement.", "Beside the open 4f shell of trivalent Ce, Eu or Yb, the gap in r²SCAN usually opens at the 4f levels, and was 4 to 8 times too narrow in our tests on five oxides.", "r²SCAN can choose the wrong magnetic order, or give one to a crystal that really has none."], "caution": "Some of these results are doubtful; see the notes after them.", "values": {"electron_mass_mₑ": 41, "electron_masses_by_direction_mₑ": {"in the ab plane": "over 50", "along c": 22}, "electron_density_of_states_mass_mₑ": 23, "effective_density_of_conduction_states_at_300_K_per_cm3": 2.7e+21, "conduction_bottom_at": "near k = (0, 0, 0.75)", "distance_to_the_next_conduction_band_of_its_spin_eV": 2.07, "hole_mass_mₑ": 4.4, "hole_masses_by_direction_mₑ": {"in the ab plane": 4.4, "along c": 4.6}, "hole_density_of_states_mass_mₑ": 8.6, "effective_density_of_valence_states_at_300_K_per_cm3": 6.3e+20, "valence_top_at": "zone-boundary point k = (0.5, 0.5, 0)", "distance_to_the_next_valence_band_of_its_spin_eV": 0.0}, "structure": {"cell": {"a": 9.801, "c": 11.447}, "sites": [["Sr", "18e", 0.3695, 0, 0.25], ["Eu", "6a", 0, 0, 0.25], ["Rh", "6b", 0, 0, 0], ["O", "36f", 0.0247, 0.1819, 0.392]], "relaxed_in": "r²SCAN", "starting_structure": "a calculated one from the Materials Project"}, "ground_state": {"method": "r²SCAN", "program": "dft", "energy_above_hull_meV_per_atom": 0, "magnetic_order": "antiferromagnetic"}, "notes_on_the_results": {"notes": ["Electrons, whose edge lies at a point near k = (0, 0, 0.75): 72 mₑ in the ab plane and 21.9 along c, with a harmonic mean of 40.9. Their density-of-states mass, with all bands and valleys, is 22.8 mₑ. At the edge's own wavevector, the next band of its spin lies 2.21 eV higher. Among the states within 0.1 eV of the edge, that vertical distance falls to about 2.07 eV.", "The gap of these bands, 0.39 eV, is well under HSE06's, 2.37, so their edges may be other states than the real ones, or have other shapes.", "The remaining notes are on the crystal's structure and ground state.", "Its Eu has a moment of about 6 μB, which marks it as trivalent, or nearly so. The real trivalent ion has no moment in its ground state, since its orbital moment, which is left out here, cancels its spin. r²SCAN also puts its one empty majority-spin 4f level at or just above the Fermi level, which closes any real gap or makes it far too narrow."]}, "run_times": {"this_property": ["r²SCAN single point with band energies, 6 runs (22 atoms, 128 k-points, spin-polarised): from 27 s (bands at 1 k-point) to 2.2 min (bands at 320 k-points) on 16 vCPUs (AMD EPYC), summing to 7.7 min.", "BoltzTraP2, band interpolation and Boltzmann transport (22 atoms, 18 bands, 246 irreducible k-points): 5 s on 4 vCPUs (AMD EPYC).", "Together these used 2.1 vCPU-hours."]}}